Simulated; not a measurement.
{"formula": "Na6ZnGe2", "space_group": "C2/m", "property": "relaxed structure and formation energy", "method": {"name": "r²SCAN", "program": "dft", "known_error": "On alloys and other crystals with few anions or none in our tests, it missed measured formation enthalpies by 0.05 eV per atom and volumes by 1.5% on average. Its competing phases and elements may have used any of our builds. Put on one zero, their energies agreed within 0.13 meV per atom in nine of ten, but about one magnetic run in fifty ended in another state."}, "notes": ["The hull is built from a list of measured and predicted phases of these elements, in the same method. Most of those were relaxed by a learned potential and then loosely by DFT, which in a few left the potential's cell as it was.", "A label such as Na1 counts that element's sites, in the structure's order.", "The formation energy is relative to bcc Na, hcp Zn and diamond Ge.", "Our list of phases has no other structure of this formula, so none was compared."], "caution": "Some of these results are doubtful; see the notes after them.", "values": {"formation_energy_eV_per_atom": -0.155, "energy_above_hull_meV_per_atom": 0, "cohesive_energy_eV_per_atom": 1.9, "band_gap_eV": 0.0, "states_at_fermi_level_per_eV_per_atom": 0.013, "unenhanced_sommerfeld_coefficient_mJ_per_K2_per_mol_of_atoms": 0.03, "density_g_per_cm3": 2.6, "volume_Å3_per_atom": 24.7, "magnetic_order": "none", "dimensions_of_bonding": 3, "is_polar": false, "nearest_neighbours_Å": {"Zn–Ge": 2.38, "Na–Ge": 2.98, "Na–Zn": 3.02}, "neighbours": {"Na1": "4 Ge (1 at 2.98, 2 at 3.36 and 1 at 3.70 Å) and 7 Na at 3.07 to 3.49 Å", "Na2": "3 Zn (1 at 3.02 and 2 at 3.29 Å), 5 Na at 3.07 to 3.28 Å and 3 Ge (2 at 3.13 and 1 at 3.45 Å)", "Na3": "3 Ge (1 at 3.11 and 2 at 3.14 Å), 5 Na at 3.14 to 3.47 Å and 2 Zn at 3.61 Å", "Zn": "2 Ge at 2.38 Å (180° apart) and 10 Na (2 at 3.02, 4 at 3.29 and 4 at 3.61 Å)", "Ge": "1 Zn at 2.38 Å and 10 Na at 2.98 to 3.70 Å [1 more Na at 4.21 Å]"}, "lowest_mixture_of_other_formulas": [{"formula": "Na2ZnGe", "space_group": "Cmcm", "share_of_atoms": 0.444, "formation_energy_eV_per_atom": -0.202, "structure_is_from": "the Materials Project"}, {"formula": "Na11Ge6", "space_group": "Cmcm", "share_of_atoms": 0.315, "formation_energy_eV_per_atom": -0.151, "structure_is_by_analogy": true}, {"formula": "Na", "share_of_atoms": 0.241}], "energy_above_that_mixture_meV_per_atom": -18}, "structure": {"cell": {"a": 9.681, "b": 5.199, "c": 8.972, "beta": 100.02}, "sites": [["Na", "4i", 0.1774, 0, 0.5821], ["Na", "4i", 0.2914, 0, 0.923], ["Na", "4i", 0.4669, 0, 0.2702], ["Zn", "2a", 0, 0, 0], ["Ge", "4i", 0.1426, 0, 0.2451]], "relaxed_in": "r²SCAN", "before_relaxation": {"source": "a calculated one from the Open Quantum Materials Database", "space_group": "C2/m", "cell": {"a": 9.815, "b": 5.229, "c": 9.028, "beta": 100.26}, "sites": [["Na", "4i", 0.1767, 0, 0.5827], ["Na", "4i", 0.2947, 0, 0.9265], ["Na", "4i", 0.4707, 0, 0.2753], ["Zn", "2a", 0, 0, 0], ["Ge", "4i", 0.1474, 0, 0.2464]]}}, "notes_on_the_results": {"notes": ["DFT reaches this structure both by itself and after a learned potential has taken the relaxation's first steps. No distortion of lower symmetry was looked for, except any that an order of spins or orbitals brings, so the crystal may be unstable against one.", "The states at the Fermi level are averaged over about 0.1 eV. The mesh of k-points doesn't resolve so few, so they and the Sommerfeld coefficient are only rough.", "No moments survive from a start with parallel spins.", "It has no gap, as the valence and conduction bands overlap, by at least 0.11 eV.", "Its bands, in r²SCAN, touch or overlap only slightly, and that functional can close a real gap."]}, "run_times": {"relaxation_and_ground_state": ["The learned potential PET-MAD, first guess at the structure, which DFT may not use (9 atoms): 14 s on 4 vCPUs (Intel Xeon).", "r²SCAN single point, 3 runs (9 atoms): from 13 s to 17 s (both of those: 50 k-points, spin-polarised) on 4 vCPUs (Intel Xeon), summing to 44 s.", "r²SCAN single point, 2 runs (9 atoms): 8 s (160 k-points, spin-polarised, light settings) and 20 s (420 k-points) on 16 vCPUs (Intel Xeon).", "r²SCAN relaxation, 2 runs (9 atoms): 3 s (75 k-points, 4 steps) and 18 s (196 k-points, 6 steps) on 16 vCPUs.", "r²SCAN single point with band energies (9 atoms, 200 k-points, bands at 308 k-points): 26 s on 16 vCPUs (Intel Xeon).", "r²SCAN single point with band energies (9 atoms, 200 k-points, bands at 10 k-points): 19 s on 4 vCPUs (Intel Xeon).", "Together these used 25 vCPU-minutes."]}}